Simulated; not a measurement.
{"formula": "ZnSnSbP", "space_group": "Cc", "property": "surface energy and band edges", "of": {"face": "(1 1 -1)", "terminations": ["half a plane of Sb, with Zn at 0.74 Å beneath it as cut", "half a plane of Sb, with Sn at 0.84 Å and Sb at 1.49 Å beneath it as cut"]}, "method": {"name": "r²SCAN+rVV10 on a slab", "program": "dft"}, "notes": ["The cut leaves half of one plane on each side, and a face that ends in a whole plane can have very different values.", "The cut breaks 5.1 Zn–Sb (2.63 to 2.64 Å), 2.5 Sn–P (2.55 Å) and 2.5 Sn–Sb (2.79 to 2.80 Å) bonds per nm², for the two new faces together.", "The slab's two sides differ, so its energy and stress are their means, and any pair of numbers is in the order of the terminations.", "The slab is bare and stoichiometric. A learned potential (PET-OMat) chose its cut.", "The values leave out spin–orbit coupling.", "The remaining notes are on the crystal's structure and ground state.", "Without spin–orbit coupling, a narrow gap in r²SCAN+rVV10 of a compound of Sb, Te, Hg or Tl can be too wide as well as too narrow."], "caution": "Some of these results are doubtful; see the notes after them.", "structure": {"cell": {"a": 8.429, "b": 8.431, "c": 7.268, "beta": 125.34}, "sites": [["Zn", "4a", 0, 0.1494, 0], ["Sn", "4a", 0.0378, 0.3886, 0.5008], ["Sb", "4a", 0.1316, 0.1097, 0.7513], ["P", "4a", 0.1564, 0.3652, 0.2499]], "relaxed_in": "r²SCAN+rVV10", "starting_structure": "a calculated one from the Open Quantum Materials Database", "slab": {"atoms": 64, "thickness_A": 21.3, "surface_cell": {"a": 5.96, "b": 13.28, "gamma": 89.9}}}, "values": {"mean_surface_energy_J_per_m2": null, "ionisation_energy_eV": null, "electron_affinity_eV": null}, "ground_state": {"method": "r²SCAN+rVV10", "program": "dft", "energy_above_hull_meV_per_atom": 24, "magnetic_order": "none"}, "notes_on_the_results": {"notes": ["As cut, the slab has an electric field inside, from a polar cut or from charge that passes between its sides, and it wasn't relaxed. Another termination of this face needn't have one. Such a field tilts a slab's levels, and makes its energy depend on its thickness. So its figures are unreliable, and none is given as a value."], "on_the_method": {"known_error": "None applies, since it gives no value."}}, "run_times": {"this_property": ["The learned potential PET-OMat, first guess at the structure, which DFT may not use (8 atoms): 9 s on 4 vCPUs (Intel Xeon).", "The learned potential PET-OMat, screening and relaxations of candidate slabs, 5 runs (at most 128 atoms): from 41 s (1 face) to 5.3 min (14 faces) on 16 vCPUs (AMD EPYC), summing to 9.4 min.", "r²SCAN+rVV10 single point, 20 runs: from 23 s (24 atoms, 12 k-points, cell with vacuum) to 5.5 min (64 atoms, 50 k-points, cell with vacuum) on 16 vCPUs, summing to 33 min.", "r²SCAN+rVV10 single point, 15 runs: from 18 s (8 atoms, 140 k-points) to 4.0 min (48 atoms, 15 k-points, cell with vacuum) on 4 vCPUs, summing to 18 min.", "r²SCAN+rVV10 single point, 5 runs (cell with vacuum): from 4 s (48 atoms, 12 k-points) to 12 s (64 atoms, 50 k-points) on one H100 GPU, summing to 33 s.", "r²SCAN+rVV10 relaxation in a fixed cell (24 atoms, 16 k-points, cell with vacuum, 6 steps): 3.1 min on 4 vCPUs (Intel Xeon 6975P-C).", "r²SCAN+rVV10 relaxation in a fixed cell, 7 runs (cell with vacuum): from 19 s (24 atoms, 16 k-points, 5 steps) to 98 s (64 atoms, 8 k-points, 6 steps) on 16 vCPUs, summing to 7.2 min.", "r²SCAN+rVV10 relaxation in a fixed cell, 3 runs (8 k-points, cell with vacuum): from 6 s (48 atoms, 6 steps) to 7 s (64 atoms, 7 steps) on one H100 GPU, summing to 20 s.", "HSE06 single point with band energies (8 atoms, 75 k-points, bands at 4 k-points): 28 s on 16 vCPUs (AMD EPYC).", "r²SCAN+rVV10 single point with band energies, 2 runs (8 atoms, bands at 1 k-point): 12 s (75 k-points) and 14 s (100 k-points) on 4 vCPUs (Intel Xeon).", "r²SCAN+rVV10 single point with band energies, 4 runs (cell with vacuum): from 76 s (40 atoms, 16 k-points, bands at 20 k-points) to 4.9 min (64 atoms, 15 k-points, bands at 22 k-points) on 16 vCPUs (Intel Xeon), summing to 11 min.", "HSE06 single point, 5 runs (cell with vacuum): from 98 s (24 atoms, 12 k-points) to 5.2 min (48 atoms, 6 k-points) on 16 vCPUs (Intel Xeon), summing to 16 min.", "Together these used 22 vCPU-hours and 52 s of an H100.", "These runs were for 8 cuts of its faces together."]}}